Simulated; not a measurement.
{"material": "amorphous SiO₂/largely crystalline HfO₂ with an oxide layer of 75% Th and 25% Al", "family": "dipole layers between amorphous silica and largely crystalline hafnia", "design": {"dopant": "Th", "codopant": "Al", "share": 25}, "added_cations_1e14_per_cm2": {"Al": 1.81, "Th": 5.44}, "method": "Learned potentials made this structure. NEP89 quenched the two films, and PET-MAD relaxed them, and then, with every mass set to 25 u, melted the middle of the stack at 5000 K, held it at 3200 K for 4.5 ps, cooled it to 1400 K in 9 ps and then to 100 K, and relaxed it. r²SCAN at 500 eV (PAW, Γ point, dipole correction) then relaxed it for up to 12 steps, towards 0.12 eV/Å. Atoms tagged 0 stayed where the potentials put them, and those tagged 2 moved as one body. The undoped stacks' and crystalline oxides' values were calculated beforehand in the DFT code, with the same PAW files. A threshold shift is the vacuum step of a blank, which is the same stack with a layer of HfO₂, less this stack's.", "check_against_measurements": "This method missed its check: for six elements, differences between mean shifts were 0.32 V off, where 0.25 was allowed and predicting no change gives 0.44. That supports a large change's direction, and not its size. The other quantities are unchecked. Measured with Al alone, in other stacks: +40 mV for each 10¹⁴/cm² (Suarez-Segovia et al., IEEE Electron Device Letters), and +0.12 V for 0.56 nm of its oxide (Zheng et al., IEEE Transactions on Electron Devices, 2022). No measured shift was compared for Th.", "limits": "There is no silicon channel, gate metal or fixed charge, and the layer was put at the interface by hand. The potentials have no explicit long-range electrostatics. PET-MAD's energies favour large dipoles more than r²SCAN's do, so it probably exaggerates differences between layers. The slab's free faces can set its gap. The melt's height is fixed by an assumed volume for each oxide, which the added thickness mostly repeats.", "note": "This is one small glass. Its step scatters from glass to glass by 0.6 to 1.2 V, depending on the layer, so only the mean of many is a prediction. A state's shares are as the DFT code divides it among the atoms, and another division would give other shares.", "zero_of_the_shifts": "The blank only adds HfO₂ to HfO₂, which should shift nothing, yet its vacuum step lies 0.26 ± 0.05 V from that of the stack with no layer, for an unknown cause. So the zero of these shifts is unsure by about that much, and those from the blank were mostly more negative than the measured ones. This layer's mean shift is negative from the blank and positive from the stack with no layer, so the calculation doesn't show which way it moves a threshold.", "threshold_shift_of_all_cells_V": {"mean": -0.252, "standard_error": 0.064, "cells": 127, "mean_from_the_stack_with_no_layer": 0.019}, "r2SCAN": {"vacuum_step_hafnia_less_silica_eV": -1.491, "slab_gap_eV": 4.39, "highest_filled_state_shares": {"Si": 0.02, "O": 0.94, "Hf": 0.0, "Th": 0.03, "Al": 0.0}, "lowest_empty_state_shares": {"Si": 0.0, "O": 0.41, "Hf": 0.58, "Th": 0.01, "Al": 0.0}, "threshold_shift_V": 0.095, "largest_force_left_eV_per_angstrom": 0.346, "dopants": {"Al": {"effective_coordination_number": 4.32, "oxygen_bond_angstrom": 1.8, "share_of_its_oxygens_on_Si": 0.44, "share_of_its_oxygens_on_Hf": 0.33}, "Th": {"effective_coordination_number": 5.87, "oxygen_bond_angstrom": 2.35, "share_of_its_oxygens_on_Si": 0.39, "share_of_its_oxygens_on_Hf": 0.5}}, "Si_O_Si_bridges": 42, "oxygens_on_one_Si": 12, "O_O_bonds": 0}, "structure_from_the_learned_potentials": {"cell_angstrom": [10.5, 10.5, 29.0], "elements": "Si O O Si O O O O O O O O O O Si O O O O Si O Si O Si O O O Si O O Si O Si Si O O O O O Si O O Si Si Si Si Si O O O O O O Si Si O O O Si Si Si Si O O O O O O Si Si O O O O Hf O O Hf Hf O O Hf O O O O O Hf Hf O O Hf Hf O O Hf O O O O O Hf O O O Hf Hf Hf O O Hf O O O Hf O O O O O O O O Hf O Hf Hf Hf Hf O O O O O O O O Hf Hf Hf Hf O O O Th Th Al O O O O O O O O O O Th Th O Th O O Th O Al O", "tags": "10011111001101001000000010101101100110010001010000011001001111001111100122122122222111111222112121112121222112121222112211221121211122121222111111111111111111111111111", "positions_angstrom": [[4.979, 5.058, 9.664], [6.033, 1.217, 6.164], [3.886, 8.082, 8.48], [1.984, 3.808, 10.133], [2.541, 2.277, 9.714], [1.603, 3.68, 11.712], [10.32, 0.028, 9.69], [6.893, 5.806, 12.796], [4.447, 2.524, 7.89], [1.002, 2.716, 5.127], [3.012, 0.05, 14.126], [6.166, 4.027, 10.129], [8.086, 0.843, 7.85], [1.485, 8.282, 9.649], [3.244, 1.565, 8.42], [6.092, 9.52, 7.696], [3.394, 4.668, 9.82], [9.304, 9.105, 7.899], [6.905, 5.936, 5.892], [1.547, 9.244, 5.731], [5.449, 5.414, 8.143], [9.769, 4.477, 8.36], [0.288, 3.91, 7.26], [2.596, 6.413, 5.854], [6.659, 0.16, 12.24], [10.462, 9.365, 5.452], [7.83, 9.772, 10.047], [6.982, 0.121, 6.866], [9.638, 2.851, 16.171], [4.576, 8.066, 15.451], [2.14, 1.703, 5.742], [3.816, 4.938, 18.123], [5.752, 6.74, 12.128], [4.805, 9.402, 8.667], [7.857, 9.764, 5.798], [8.608, 4.814, 11.228], [3.402, 5.7, 15.554], [8.753, 5.523, 7.67], [1.642, 5.239, 5.256], [1.651, 10.29, 13.279], [5.622, 3.816, 5.991], [9.032, 7.354, 5.835], [8.516, 5.862, 6.106], [7.117, 1.655, 12.69], [4.952, 2.414, 6.34], [0.666, 9.396, 10.599], [9.152, 8.893, 6.263], [4.192, 6.049, 5.834], [2.104, 0.169, 5.19], [2.278, 7.878, 5.149], [9.487, 4.816, 5.244], [1.725, 10.162, 11.635], [0.564, 0.954, 13.72], [5.515, 5.344, 6.507], [2.284, 7.912, 8.231], [5.254, 9.584, 10.201], [2.138, 6.531, 7.409], [2.01, 1.713, 7.378], [8.89, 10.281, 8.922], [4.593, 6.524, 14.891], [7.734, 3.693, 10.408], [8.472, 5.476, 12.709], [3.814, 0.082, 8.258], [1.738, 9.137, 7.334], [8.67, 3.494, 9.093], [10.088, 8.731, 11.571], [5.198, 6.318, 10.678], [5.86, 2.213, 13.545], [6.612, 9.547, 11.087], [0.465, 4.179, 5.669], [3.65, 2.209, 5.392], [3.596, 8.056, 18.182], [7.321, 10.041, 23.806], [2.074, 3.03, 23.824], [7.628, 8.336, 19.726], [2.074, 10.035, 23.812], [4.517, 6.527, 23.873], [2.261, 8.148, 19.801], [5.946, 3.03, 22.332], [9.761, 3.034, 23.87], [7.321, 3.038, 23.8], [0.701, 10.036, 22.34], [9.763, 6.537, 23.864], [1.034, 6.396, 20.005], [0.914, 8.394, 18.335], [0.992, 3.114, 20.202], [6.422, 4.961, 18.185], [5.144, 3.212, 18.172], [7.773, 4.804, 19.739], [2.073, 6.537, 23.822], [4.517, 3.025, 23.868], [0.703, 3.037, 22.349], [2.308, 4.721, 19.667], [6.18, 8.219, 18.133], [10.086, 4.785, 22.054], [4.87, 9.884, 18.446], [2.11, 8.283, 21.86], [0.953, 10.022, 20.256], [6.196, 9.944, 20.171], [6.373, 2.876, 16.481], [7.358, 8.285, 21.855], [9.982, 6.784, 17.789], [10.084, 8.286, 22.048], [8.766, 2.965, 19.708], [2.113, 4.788, 21.867], [8.616, 8.286, 23.437], [3.365, 1.278, 23.445], [7.484, 1.274, 19.671], [3.541, 6.463, 20.148], [7.359, 4.793, 21.851], [2.265, 1.334, 19.831], [4.516, 10.028, 23.87], [8.718, 10.064, 20.002], [9.762, 10.036, 23.863], [8.612, 1.285, 23.434], [7.356, 1.286, 21.848], [0.285, 10.046, 16.468], [6.253, 6.573, 20.227], [10.085, 1.288, 22.05], [4.83, 1.278, 22.049], [3.533, 2.84, 19.536], [8.83, 1.097, 17.971], [4.835, 4.782, 22.058], [3.365, 8.277, 23.446], [6.274, 3.123, 20.096], [4.918, 6.525, 18.71], [8.613, 4.785, 23.437], [10.224, 10.093, 18.556], [5.947, 10.031, 22.338], [8.592, 6.562, 16.295], [5.801, 1.213, 18.392], [3.782, 2.864, 16.597], [2.109, 1.29, 21.86], [4.833, 8.279, 22.055], [8.752, 6.641, 19.688], [7.323, 6.536, 23.816], [0.959, 1.297, 18.329], [0.704, 6.536, 22.346], [5.952, 6.532, 22.343], [3.368, 4.778, 23.45], [10.214, 2.956, 18.178], [8.817, 8.57, 17.888], [6.706, 10.401, 15.819], [3.771, 10.411, 16.868], [7.102, 8.198, 15.822], [9.077, 0.606, 15.497], [9.931, 8.281, 13.242], [0.592, 4.518, 9.498], [1.048, 8.852, 13.895], [7.654, 2.368, 11.325], [3.418, 10.114, 19.765], [1.391, 4.244, 17.827], [0.859, 6.873, 16.358], [9.498, 6.619, 13.075], [8.802, 4.336, 13.841], [1.675, 3.703, 15.021], [9.181, 4.788, 18.038], [7.806, 4.453, 15.978], [0.408, 3.212, 13.505], [4.576, 6.658, 13.249], [2.147, 8.62, 16.101], [6.523, 8.165, 11.944], [8.409, 1.63, 13.669], [4.768, 1.249, 15.267], [8.765, 8.992, 14.416], [2.648, 4.292, 16.409], [6.085, 6.04, 15.417]]}, "structure_after_r2SCAN": {"cell_angstrom": [10.5, 10.5, 29.0], "elements": "Si O O Si O O O O O O O O O O Si O O O O Si O Si O Si O O O Si O O Si O Si Si O O O O O Si O O Si Si Si Si Si O O O O O O Si Si O O O Si Si Si Si O O O O O O Si Si O O O O Hf O O Hf Hf O O Hf O O O O O Hf Hf O O Hf Hf O O Hf O O O O O Hf O O O Hf Hf Hf O O Hf O O O Hf O O O O O O O O Hf O Hf Hf Hf Hf O O O O O O O O Hf Hf Hf Hf O O O Th Th Al O O O O O O O O O O Th Th O Th O O Th O Al O", "tags": "10011111001101001000000010101101100110010001010000011001001111001111100122122122222111111222112121112121222112121222112211221121211122121222111111111111111111111111111", "positions_angstrom": [[5.036, 4.963, 9.628], [6.033, 1.217, 6.164], [3.886, 8.082, 8.48], [2.014, 3.855, 10.087], [2.561, 2.318, 9.693], [1.71, 3.718, 11.657], [10.315, 0.051, 9.641], [7.392, 6.162, 12.887], [4.447, 2.524, 7.89], [1.002, 2.716, 5.127], [3.418, -0.189, 13.602], [6.091, 3.758, 9.977], [8.086, 0.843, 7.85], [1.424, 8.178, 9.581], [3.244, 1.565, 8.42], [6.092, 9.52, 7.696], [3.428, 4.733, 9.792], [9.304, 9.105, 7.899], [6.905, 5.936, 5.892], [1.547, 9.244, 5.731], [5.449, 5.414, 8.143], [9.769, 4.477, 8.36], [0.288, 3.91, 7.26], [2.596, 6.413, 5.854], [6.603, 0.226, 12.251], [10.462, 9.365, 5.452], [7.824, 9.783, 10.078], [6.982, 0.121, 6.866], [9.95, 2.348, 15.714], [4.871, 7.594, 14.997], [2.14, 1.703, 5.742], [4.106, 4.334, 17.662], [6.018, 6.633, 12.048], [4.805, 9.402, 8.667], [7.857, 9.764, 5.798], [8.356, 4.866, 10.944], [3.46, 5.396, 15.312], [8.753, 5.523, 7.67], [1.642, 5.239, 5.256], [1.965, 10.02, 12.975], [5.622, 3.816, 5.991], [9.032, 7.354, 5.835], [8.516, 5.862, 6.106], [7.4, 1.642, 12.571], [4.952, 2.414, 6.34], [0.683, 9.378, 10.45], [9.152, 8.893, 6.263], [4.192, 6.049, 5.834], [2.104, 0.169, 5.19], [2.278, 7.878, 5.149], [9.487, 4.816, 5.244], [1.874, 10.086, 11.338], [0.842, 0.55, 13.578], [5.515, 5.344, 6.507], [2.284, 7.912, 8.231], [5.238, 9.623, 10.199], [2.138, 6.531, 7.409], [2.01, 1.713, 7.378], [8.87, 10.284, 8.917], [4.767, 6.006, 14.634], [7.686, 3.577, 10.212], [8.776, 5.356, 12.431], [3.814, 0.082, 8.258], [1.738, 9.137, 7.334], [8.678, 3.402, 8.946], [10.152, 8.698, 11.45], [5.585, 6.166, 10.588], [6.396, 2.418, 13.568], [6.578, 9.582, 11.095], [0.465, 4.179, 5.669], [3.65, 2.209, 5.392], [3.901, 7.454, 17.701], [7.705, 9.416, 23.334], [2.457, 2.405, 23.352], [7.955, 7.736, 19.231], [2.457, 9.409, 23.34], [4.9, 5.902, 23.401], [2.59, 7.519, 19.33], [6.329, 2.405, 21.86], [10.144, 2.408, 23.398], [7.704, 2.412, 23.328], [1.084, 9.41, 21.868], [10.146, 5.912, 23.392], [1.404, 5.795, 19.679], [1.205, 7.693, 17.875], [1.329, 2.504, 19.751], [6.705, 4.318, 17.764], [5.47, 2.584, 17.811], [8.115, 4.222, 19.26], [2.457, 5.912, 23.35], [4.9, 2.4, 23.396], [1.086, 2.411, 21.877], [2.639, 4.135, 19.25], [6.493, 7.606, 17.633], [10.47, 4.159, 21.582], [5.182, 9.269, 17.973], [2.493, 7.657, 21.388], [1.301, 9.395, 19.773], [6.537, 9.286, 19.709], [6.74, 2.142, 16.236], [7.741, 7.659, 21.383], [10.153, 6.186, 17.188], [10.468, 7.661, 21.576], [9.102, 2.374, 19.251], [2.496, 4.162, 21.395], [8.999, 7.66, 22.965], [3.749, 0.652, 22.973], [7.837, 0.662, 19.208], [3.914, 5.868, 19.66], [7.743, 4.167, 21.379], [2.587, 0.724, 19.355], [4.9, 9.402, 23.398], [9.059, 9.449, 19.531], [10.146, 9.41, 23.391], [8.996, 0.66, 22.962], [7.74, 0.66, 21.376], [0.632, 9.462, 16.065], [6.604, 5.964, 19.738], [10.468, 0.663, 21.578], [5.213, 0.653, 21.577], [3.849, 2.242, 19.115], [9.169, 0.508, 17.519], [5.218, 4.156, 21.585], [3.749, 7.652, 22.974], [6.629, 2.502, 19.668], [5.27, 5.915, 18.202], [8.996, 4.159, 22.965], [10.568, 9.466, 18.089], [6.331, 9.406, 21.866], [8.704, 5.926, 15.787], [6.1, 0.578, 18.043], [4.151, 2.33, 16.177], [2.493, 0.664, 21.388], [5.217, 7.653, 21.583], [9.096, 6.059, 19.177], [7.706, 5.911, 23.344], [1.265, 0.72, 17.875], [1.087, 5.91, 21.873], [6.335, 5.906, 21.871], [3.752, 4.153, 22.978], [10.524, 2.403, 17.732], [9.103, 8.002, 17.376], [7.041, 9.862, 15.327], [4.124, 9.878, 16.403], [7.345, 7.644, 15.275], [9.397, 0.079, 15.113], [10.343, 7.899, 12.95], [0.574, 4.545, 9.499], [1.489, 8.488, 13.478], [7.8, 2.27, 11.133], [3.742, 9.51, 19.289], [1.669, 3.734, 17.438], [0.929, 6.395, 15.707], [10.09, 6.227, 12.584], [8.979, 4.07, 13.398], [2.064, 3.211, 14.739], [9.439, 4.196, 17.548], [7.888, 3.788, 15.466], [0.619, 2.856, 13.354], [4.831, 6.03, 12.996], [2.404, 7.999, 15.707], [6.411, 8.212, 11.968], [8.788, 1.356, 13.347], [5.128, 0.747, 14.859], [9.148, 8.471, 14.121], [2.996, 3.776, 16.109], [6.113, 5.381, 15.301]]}, "run_times": ["melt and quench of 2 cells with the learned potential PET-MAD, 64 runs (167 atoms): 3,600 to 5,682 s each on 4 vCPUs (AMD EPYC).", "r²SCAN relaxation, 127 runs (167 atoms): 162 to 1,112 s each on 16 vCPUs (AMD EPYC, Intel Xeon).", "HSE06 single point, 4 runs (167 atoms): 688 to 862 s each on 16 vCPUs (AMD EPYC, Intel Xeon)."]}